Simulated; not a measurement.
{"formula": "Y2Ge2O7", "space_group": "C2/m", "property": "elastic stiffness", "method": {"name": "r²SCAN, from the stresses under strains of about 1% with the atoms relaxed, at 0 K", "program": "dft", "known_error": "In our tests of r²SCAN on semiconductors and insulators without moments, the bulk modulus was typically 6% from the measured one (167 crystals), and the shear modulus 4%, mostly too high (57)."}, "notes": ["The constants are the independent ones, in Voigt's notation, with x along a and y in the plane of a and b.", "The first three moduli are a polycrystal's, as Hill's means of Reuss's and Voigt's bounds, and they give the sound speeds and the Debye temperature. The hydrostatic bulk modulus is a single crystal's, in the limit of zero pressure. The minimum conductivity is Cahill's estimate of what vibrations alone would carry in the same solid fully disordered, at high temperature, and isn't the crystal's.", "An elastically stable crystal can still have unstable vibrations.", "The remaining notes are on the crystal's structure and ground state.", "The gap in r²SCAN is typically 20 to 30% too narrow, by our tests."], "values": {"bulk_modulus_GPa": 132, "shear_modulus_GPa": 50.0, "young_modulus_GPa": 133, "poisson_ratio": 0.33, "elastically_stable": true, "elastic_constants_GPa": {"C11": 256, "C12": 93.8, "C13": 106, "C22": 168, "C23": 110, "C33": 187, "C44": 62.0, "C55": 67.2, "C66": 47.8, "C15": -12.1, "C25": 37.0, "C35": 13.7, "C46": 21.7}, "density_g_per_cm3": 4.66, "hydrostatic_bulk_modulus_GPa": 127, "bulk_modulus_bounds_GPa": [127, 137], "shear_modulus_bounds_GPa": [44.5, 55.5], "universal_anisotropy_index": 1.3, "bulk_over_shear_modulus": 2.64, "young_moduli_along_x_y_z_GPa": [173, 82.0, 105], "linear_compressibilities_along_x_y_z_per_TPa": [1.26, 4.33, 2.27], "longitudinal_sound_speed_km_per_s": 6.53, "transverse_sound_speed_km_per_s": 3.28, "mean_sound_speed_km_per_s": 3.68, "debye_temperature_K": 453, "minimum_lattice_thermal_conductivity_W_per_m_K": 1.2}, "structure": {"cell": {"a": 7.004, "b": 9.136, "c": 4.956, "beta": 102.1}, "sites": [["Y", "4g", 0, 0.3058, 0], ["Ge", "4i", 0.2286, 0, 0.4104], ["O", "2c", 0, 0, 0.5], ["O", "4i", 0.3972, 0, 0.7241], ["O", "8j", 0.2399, 0.1578, 0.2139]], "relaxed_in": "r²SCAN", "starting_structure": "a calculated one from the Alexandria database"}, "ground_state": {"method": "r²SCAN", "program": "dft", "energy_above_hull_meV_per_atom": 23, "magnetic_order": "none"}, "notes_on_the_results": {"notes": ["The remaining notes are on the crystal's structure and ground state.", "The crystal lies 23 meV per atom above another structure of this formula, one from the Materials Project in space group Fd-3m.", "Another structure of this formula, a measured one (COD 2016209) in space group P4_32_12, lies 14 meV per atom below the crystal."]}, "run_times": {"this_property": ["r²SCAN relaxation in a fixed cell for the elastic constants, 9 runs (11 atoms, 128 k-points): from 10 s (2 steps) to 15 s (5 steps) on 16 vCPUs (AMD EPYC), summing to 1.9 min."]}}